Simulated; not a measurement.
{"formula": "Al2SeSCl2", "space_group": "Cm", "property": "band gap", "method": {"name": "HSE06, without phonons or spin–orbit coupling, but for the values that name the coupling", "program": "dft", "known_error": "In our tests on crystals other than halides to which it gave 4 to 6 eV, HSE06 missed 14 measured band gaps by 0.4 eV on average, nearly always too narrow, and 28 edges of absorption by as much, either way."}, "notes": ["HSE06's band edges were sought on its k-mesh, at points where the ground state's bands lie at or near their edges, and where its own levels pointed to a narrower gap. So a place that symmetry doesn't fix is usually taken from those bands, and is only rough.", "Coordinates of k are in the reciprocal axes of the conventional cell."], "structure": {"cell": {"a": 13.915, "b": 3.715, "c": 6.551, "beta": 118.12}, "sites": [["Al", "2a", 0, 0, 0], ["Al", "2a", 0.3496, 0, 0.0971], ["Se", "2a", 0.5479, 0, 0.2621], ["S", "2a", 0.8125, 0, 0.8636], ["Cl", "2a", 0.0544, 0, 0.7504], ["Cl", "2a", 0.2914, 0, 0.3402]], "relaxed_in": "r²SCAN+rVV10", "starting_structure": "a calculated one from the Open Quantum Materials Database"}, "values": {"band_gap_eV": 4.53, "gap_type": "indirect", "valence_top_at": "near k = (0, 0.13, 0)", "conduction_bottom_at": "zone-boundary point k = (1, 0, 0)", "least_direct_gap_eV": 4.61, "least_direct_gap_at": "Γ", "band_gap_with_spin_orbit_eV": 4.5}, "ground_state": {"method": "r²SCAN+rVV10", "program": "dft", "energy_above_hull_meV_per_atom": 18, "band_gap_eV": 4.02, "magnetic_order": "none"}, "notes_on_the_results": {"notes": ["The gap with spin–orbit coupling is HSE06's, less the 0.03 eV that the coupling takes from the gap in r²SCAN on this structure."]}, "run_times": {"this_property": ["HSE06 single point with band energies (6 atoms, 45 k-points, bands at 5 k-points): 19 s on 16 vCPUs (Intel Xeon).", "r²SCAN single point, 2 runs (6 atoms): 9 s (60 k-points) and 15 s (240 k-points) on 4 vCPUs (Intel Xeon).", "r²SCAN single point with band energies, 3 runs (6 atoms, 60 k-points): from 12 s (bands at 11 k-points) to 17 s (bands at 31 k-points) on 4 vCPUs (Intel Xeon), summing to 45 s.", "r²SCAN+SOC single point with band energies (6 atoms, 60 k-points, with a search for the band edges over many further k-points): 26 s on 16 vCPUs (Intel Xeon).", "Together these used 17 vCPU-minutes.", "Of these, the runs added for a study of the band edges with spin–orbit coupling (methods run: r²SCAN, r²SCAN+SOC) used 12 vCPU-minutes.", "A calculation may also rest on runs that weren't added for it."]}}